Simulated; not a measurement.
{"formula": "HfCo4Ru", "space_group": "F-43m", "property": "electric field gradients and quadrupole couplings", "method": {"name": "r²SCAN", "program": "dft", "known_error": "In our tests on 74 crystals, none a known magnet or with a U, 83 quadrupole couplings lay typically 10% from the measured ones, but small ones can be far off, and in four salts with nearly degenerate d orbitals Fe's Mössbauer splittings were mostly 1.6 to 3 times too large."}, "notes": ["The gradients are for atoms at rest. Vzz is the tensor's principal value of largest size. A coupling is the size of eQVzz/h, for the isotope's tabulated quadrupole moment Q (Stone, IAEA, INDC(NDS)-0833, 2021).", "Spin–orbit coupling is left out, which can move the gradients at and beside Hf. In our tests it moved some heavy elements' by next to nothing, and Bi's in Bi₂Se₃ by over half.", "The gradients are those of the magnetic state, whose order, uneven filling of the orbitals or slight distortion can give a site a gradient or an asymmetry that the structure's symmetry forbids. Where it makes a site's atoms differ, the largest is given. An NQR line leaves out the hyperfine field of that order, which would split it.", "The remaining notes are on the crystal's structure and ground state.", "r²SCAN puts the magnetic metals Cr, Fe and Co too low in energy beside many of their compounds, so one that has been made can seem unstable, most of all where that element is among its competing phases.", "The magnetic orders were compared without spin–orbit coupling, which is strong on Ru, and can change which is lowest.", "r²SCAN can give a metal moments that are too large, or that the real one lacks, and can choose the wrong order."], "structure": {"cell": {"a": 6.744}, "sites": [["Hf", "4a", 0, 0, 0], ["Co", "16e", 0.6257, 0.6257, 0.6257], ["Ru", "4c", 0.25, 0.25, 0.25]], "relaxed_in": "r²SCAN", "starting_structure": "a calculated one from the Alexandria database"}, "values": {"sites": {"Hf": {"Vzz_1e21_V_per_m2": 0.0}, "Co": {"Vzz_1e21_V_per_m2": -3.99, "asymmetry": 0.0, "Vzz_axis": "along ⟨111⟩", "isotope": "59Co", "quadrupole_coupling_size_MHz": 40.5, "highest_NQR_line_MHz": 8.69}, "Ru": {"Vzz_1e21_V_per_m2": 0.0}}}, "ground_state": {"method": "r²SCAN", "program": "dft", "energy_above_hull_meV_per_atom": 102, "magnetic_order": "ferromagnetic"}, "notes_on_the_results": {"notes": ["Among the atoms of Co, Vzz lies along 4 different directions.", "By Löwdin's projections, Co's d orbitals hold 7.72 electrons, and dxy + dx²−y² − (dxz + dyz)/2 − dz² is −0.02, with z along the axis of Vzz. These counts move charge from anions to cations, so they compare only between sites with like neighbours, and to about 0.03 electron. A positive imbalance makes Vzz more positive, but uneven p orbitals, which aren't counted, often outweigh it."]}, "run_times": {"this_property": ["r²SCAN single point with electric field gradients, 2 runs (6 atoms, spin-polarised): 98 s (14×14×14 k-mesh) and 4.9 min (17×17×17 k-mesh) on 4 vCPUs (Intel Xeon).", "r²SCAN single point (6 atoms, 11×11×11 k-mesh, spin-polarised): 1.9 min on 4 vCPUs (Intel Xeon).", "Together these used 34 vCPU-minutes."]}}